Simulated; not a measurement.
{"formula": "Ba2GaAsTe5", "space_group": "Cmc2_1", "property": "spin–orbit splittings at the band edges", "method": {"name": "r²SCAN with spin–orbit coupling", "program": "dft", "known_error": "In our tests on 11 semiconductors with no atom heavier than tellurium, r²SCAN's split-off energies were typically 5% under the measured ones (in Carrier and Wei, arXiv:cond-mat/0403409), while its gaps are usually too narrow, and its spin splittings have had only one test against measurement (Sakano et al., arXiv:1205.3005)."}, "notes": ["The bands, and so the gap, were made self-consistent with spin–orbit coupling, with no atom moved.", "Coordinates of k are in the reciprocal axes of the conventional cell.", "The remaining notes are on the crystal's structure and ground state.", "Without spin–orbit coupling, a narrow gap in r²SCAN+rVV10 of a compound of Sb, Te, Hg or Tl can be too wide as well as too narrow."], "caution": "The crystal's structure or ground state is in some doubt; see the notes after the results.", "structure": {"cell": {"a": 4.42, "b": 20.25, "c": 13.704}, "sites": [["Ba", "4a", 0, 0.1122, 0], ["Ba", "4a", 0, 0.1303, 0.3834], ["Ga", "4a", 0, 0.4325, 0.2433], ["As", "4a", 0, 0.2169, 0.6654], ["Te", "4a", 0, 0.0493, 0.6345], ["Te", "4a", 0, 0.2809, 0.0311], ["Te", "4a", 0, 0.3096, 0.3131], ["Te", "4a", 0, 0.3475, 0.6898], ["Te", "4a", 0, 0.5014, 0.4031]], "relaxed_in": "r²SCAN+rVV10", "starting_structure": "a calculated one from the Alexandria database"}, "values": {"r²SCAN_gap_without_the_coupling_eV": 0.97, "r²SCAN_gap_with_the_coupling_eV": 0.87, "valence_top_at": "near k = (0.26, 0.03, 0)", "conduction_bottom_at": "near k = (0, 0.08, 0)", "valence_spin_splitting_meV": 93, "conduction_spin_splitting_meV": 27, "conduction_spin_splitting_coefficient_α_eV_Å": 0.74}, "ground_state": {"method": "r²SCAN+rVV10", "program": "dft", "energy_above_hull_meV_per_atom": 42, "magnetic_order": "none"}, "notes_on_the_results": {"notes": ["Without the coupling, neither edge is a threefold level that lies clear of the other bands, so no split-off energy is given.", "Spins at the valence edge: the band's two branches lie 93 meV apart, with their spins along [0 1 0]. The edge is a valley away from the k-points at which time reversal makes them meet, so it has no linear coefficient. Of such points the band comes nearest to the edge at Γ, 3.0 meV lower, near which its branches part by 2αk, with α of 0.31 eV Å along [1 0 0] and next to nothing across it.", "Spins at the conduction edge: the band's two branches lie 27 meV apart. The edge lies 0.026 Å⁻¹ from Γ, where time reversal makes them meet, and 8.2 meV lower than the band there. Near Γ they part by 2αk, with a linear coefficient α of 0.74 eV Å along [1 0 0], 0.52 along [0 1 0], and next to nothing at right angles to both. The edge's offset is partly in a direction with less splitting, and parts the levels only as 0.018 Å⁻¹ would at the largest α. The spins circle round the point at right angles to k, in Rashba's pattern. Their component along any one axis makes up at most 66% of their squared length, with each direction of k weighted by its splitting squared. Rashba's pattern makes up 97% of the spins' squared length, with the same weights.", "The remaining notes are on the crystal's structure and ground state.", "The crystal lies 42 meV per atom above another structure of this formula, one built by analogy with a form of Ba₂GaAsSe₅, in space group Pnma."]}, "run_times": {"this_property": ["r²SCAN single point, 2 runs (18 atoms): 32 s (20 k-points) and 63 s (81 k-points) on 4 vCPUs (Intel Xeon).", "r²SCAN single point with band energies, 3 runs (18 atoms, 20 k-points): from 16 s (bands at 27 k-points) to 22 s (bands at 23 k-points) on 16 vCPUs (Intel Xeon), summing to 57 s.", "r²SCAN+SOC single point with band energies (18 atoms, 20 k-points, with a search for the band edges over many further k-points): 4.8 min on 16 vCPUs (Intel Xeon).", "Together these used 98 vCPU-minutes."]}}